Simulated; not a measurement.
{"formula": "NaGaCr2O8", "space_group": "C2/m", "property": "relaxed structure and formation energy", "method": {"name": "r²SCAN", "program": "dft", "known_error": "On oxides and halides in our tests, it missed measured formation enthalpies by 0.07 eV per atom and volumes by 1% on average. Its competing phases and elements may have used one too. Put on one zero, their energies agreed within 0.13 meV per atom in nine of ten, but about one magnetic run in fifty ended in another state."}, "notes": ["A learned potential took the relaxation's first steps, and DFT finished it. No distortion of lower symmetry was looked for, except any that an order of spins or orbitals brings, so the crystal may be unstable against one.", "The hull is built from a list of measured and predicted phases of these elements, in the same method. Most of those were relaxed by a learned potential and then loosely by DFT, which in a few left the potential's cell as it was.", "In our tests the cohesive energies of 22 transition metals missed by 0.4 eV per atom on average, and a compound carries its elements' errors in proportion.", "A label such as O1 counts that element's sites, in the structure's order.", "Through its 6 O, Na shares edges with 2 Ga, and corners with 6 Cr. Through its 6 O, Ga shares edges with 2 Na, and corners with 6 Cr. Through its 4 O, Cr shares corners with 3 Na and 3 Ga.", "Our list of phases has no other structure of this formula, so none was compared.", "The gap in r²SCAN is typically 20 to 30% too narrow, by our tests."], "structure": {"cell": {"a": 8.435, "b": 5.461, "c": 6.819, "beta": 90.57}, "sites": [["Na", "2a", 0, 0, 0], ["Ga", "2c", 0, 0, 0.5], ["Cr", "4i", 0.3624, 0, 0.7254], ["O", "4i", 0.2295, 0, 0.5501], ["O", "4i", 0.281, 0, 0.934], ["O", "8j", 0.026, 0.2474, 0.294]], "relaxed_in": "r²SCAN", "before_relaxation": {"source": "a calculated one from the Materials Cloud three-dimensional crystals database, as copied in the data set Massive Atomic Diversity", "space_group": "C2/m", "cell": {"a": 8.468, "b": 5.454, "c": 6.874, "beta": 90.46}, "sites": [["Na", "2a", 0, 0, 0], ["Ga", "2c", 0, 0, 0.5], ["Cr", "4i", 0.3618, 0, 0.7237], ["O", "4i", 0.2293, 0, 0.5499], ["O", "4i", 0.2804, 0, 0.9313], ["O", "8j", 0.0267, 0.2469, 0.295]]}}, "values": {"formation_energy_eV_per_atom": -1.928, "energy_above_hull_meV_per_atom": 0, "cohesive_energy_eV_per_atom": 4.73, "band_gap_eV": 2.49, "gap_is_direct": false, "least_direct_gap_eV": 2.55, "density_g_per_cm3": 3.43, "volume_Å3_per_atom": 13.09, "magnetic_order": "none", "dimensions_of_bonding": 3, "is_polar": false, "nearest_neighbours_Å": {"Cr–O": 1.59, "Ga–O": 1.96, "Na–O": 2.42}, "neighbours": {"Na": "6 O (2 at 2.42 and 4 at 2.43 Å) [NaO₆ octahedron, angles 68 to 112°]", "Ga": "6 O at 1.96 Å [GaO₆ octahedron, angles 87 to 93°]", "Cr": "4 O (1 at 1.59, 1 at 1.63 and 2 at 1.68 Å) [CrO₄ tetrahedron]", "O1": "1 Cr at 1.63 Å and 1 Ga at 1.96 Å (Cr–O–Ga 143°)", "O2": "1 Cr at 1.59 Å and 1 Na at 2.42 Å", "O3": "1 Cr at 1.68 Å, 1 Ga at 1.96 Å (Cr–O–Ga 134°) and 1 Na at 2.43 Å"}, "shortest_distances_of_other_pairs_Å": {"Ga–Cr": 3.35, "Na–Ga": 3.41, "Na–Cr": 3.5, "Cr–Cr": 3.87}, "lowest_mixture_of_other_formulas": [{"formula": "NaCr3O8", "space_group": "C2/m", "share_of_atoms": 0.5, "formation_energy_eV_per_atom": -2.023, "structure_is_from": "the Materials Project"}, {"formula": "Na2Cr2O7", "space_group": "P-1", "share_of_atoms": 0.229, "formation_energy_eV_per_atom": -1.956, "structure_is_from": "the Materials Project"}, {"formula": "Ga2O3", "space_group": "C2/m", "share_of_atoms": 0.208, "formation_energy_eV_per_atom": -2.087, "structure_is_from": "the Materials Project"}, {"formula": "O2", "space_group": "C2/m", "share_of_atoms": 0.062, "formation_energy_eV_per_atom": -0.028, "structure_is_from": "the Materials Project"}], "energy_above_that_mixture_meV_per_atom": -32}, "notes_on_the_results": {"notes": ["The formation energy is relative to bcc Na, α-Ga, antiferromagnetic bcc Cr and O₂ molecules.", "The relaxed crystal is itself among the listed phases, one from Alexandria.", "No moments survive from a start with parallel spins.", "The band gap is indirect, from the zone-boundary point k = (0, 0, 0.5) to a point near k = (1, 0.24, 0). The least direct gap lies at the zone-boundary point k = (1, 0, 0). Here k is in the reciprocal axes of the conventional cell."]}, "run_times": {"relaxation_and_ground_state": ["r²SCAN single point, 2 runs (12 atoms): 10 s (64 k-points, spin-polarised) and 15 s (240 k-points) on 4 vCPUs (AMD EPYC).", "r²SCAN relaxation (12 atoms, 64 k-points, 7 steps): 14 s on 4 vCPUs (AMD EPYC).", "r²SCAN single point with band energies (12 atoms, 60 k-points, bands at 114 k-points): 7 s on 16 vCPUs (AMD EPYC).", "r²SCAN single point with band energies, 2 runs (12 atoms, 60 k-points): 6 s (bands at 11 k-points) and 11 s (bands at 30 k-points) on 4 vCPUs (AMD EPYC).", "Together these used 5.6 vCPU-minutes."]}}